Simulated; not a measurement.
{"formula": "U3Cu2Sb3", "space_group": "P6_3/mmc", "property": "electric field gradients and quadrupole couplings", "method": {"name": "r²SCAN", "program": "dft", "known_error": "In our tests on 74 crystals, none a known magnet or with a U, 83 quadrupole couplings lay typically 10% from the measured ones, but small ones can be far off, and in four salts with nearly degenerate d orbitals Fe's Mössbauer splittings were mostly 1.6 to 3 times too large."}, "notes": ["The gradients are for atoms at rest. Vzz is the tensor's principal value of largest size. A coupling is the size of eQVzz/h, for the isotope's tabulated quadrupole moment Q (Stone, IAEA, INDC(NDS)-0833, 2021). A site's number counts its element's sites in the structure's order.", "Spin–orbit coupling is left out, which can move the gradients at and beside U and Sb. In our tests it moved some heavy elements' by next to nothing, and Bi's in Bi₂Se₃ by over half.", "The gradients are those of the magnetic state, whose order, uneven filling of the orbitals or slight distortion can give a site a gradient or an asymmetry that the structure's symmetry forbids. Where it makes a site's atoms differ, the largest is given. An NQR line leaves out the hyperfine field of that order, which would split it.", "The remaining notes are on the crystal's structure and ground state.", "A partly filled 5f shell has several states in r²SCAN, and a calculation can end in one that is up to 0.1 eV per atom above the lowest, with another gap and another ranking of the magnetic orders. In our tests, r²SCAN's volumes for metals with moments on uranium ran from 4% too small to 7% too large.", "DFT can miss strong correlation in the 5f bands of uranium, so the real states at the Fermi level may be quite different.", "r²SCAN can give a metal moments that are too large, or that the real one lacks, and can choose the wrong order."], "caution": "Some of these results are doubtful; see the notes after them.", "structure": {"cell": {"a": 4.44, "c": 23.813}, "sites": [["U", "2c", "1/3", "2/3", 0.25], ["U", "4f", "1/3", "2/3", 0.0787], ["Cu", "4e", 0, 0, 0.1924], ["Sb", "2a", 0, 0, 0], ["Sb", "4f", "1/3", "2/3", 0.6604]], "relaxed_in": "r²SCAN", "starting_structure": "a calculated one from the Materials Project"}, "values": {"sites": {"U1": {"Vzz_1e21_V_per_m2": null}, "U2": {"Vzz_1e21_V_per_m2": null}, "Cu": {"Vzz_1e21_V_per_m2": -3.05, "asymmetry": 0.22, "Vzz_axis": "along c (towards a neighbouring Cu)", "isotope": "63Cu", "quadrupole_coupling_size_MHz": 16.2, "highest_NQR_line_MHz": 8.19}, "Sb1": {"Vzz_1e21_V_per_m2": -0.54, "asymmetry": 0.15, "isotope": "121Sb", "quadrupole_coupling_size_MHz": 7.13, "highest_NQR_line_MHz": 2.13}, "Sb2": {"Vzz_1e21_V_per_m2": -9.62, "asymmetry": 0.06, "isotope": "121Sb", "quadrupole_coupling_size_MHz": 126, "highest_NQR_line_MHz": 37.9}}}, "ground_state": {"method": "r²SCAN", "program": "dft", "energy_above_hull_meV_per_atom": 34, "magnetic_order": "ferromagnetic", "kind_of_order_is_decided_in_this_method": false}, "notes_on_the_results": {"notes": ["In 10²¹ V/m², Vzz comes out as +12.1 (asymmetry 0.17) at U1 and −3.08 (asymmetry 0.32) at U2. That isn't given as a value, since the f shell may be partly filled, and this calculation can't be relied on for which of its orbitals are filled.", "By Löwdin's projections, Cu's d orbitals hold 9.69 electrons, and dxy + dx²−y² − (dxz + dyz)/2 − dz² is −0.04, with z along the axis of Vzz. These counts move charge from anions to cations, so they compare only between sites with like neighbours, and to about 0.03 electron. A positive imbalance makes Vzz more positive, but uneven p orbitals, which aren't counted, often outweigh it.", "At Sb1 and Sb2, a coarser mesh of k-points may change the gradient by up to a quarter, or by 0.04 × 10²¹ V/m² where it is small.", "The remaining notes are on the crystal's structure and ground state.", "The ground state's moments on uranium are the spins alone, without the orbital moments that spin–orbit coupling brings. The real moments on uranium, and their order, may be quite different, and in many such metals they vanish.", "The magnetic order is undecided, since the lowest states are too close to rank with confidence.", "A distortion to a lower symmetry strains the crystal by up to 0.6% and shifts atoms by up to 0.02 Å, which is averaged out in the structure that is given.", "Spin–orbit coupling takes the ground state's density of states at the Fermi level from 0.35 to 0.47 per eV per atom."]}, "run_times": {"this_property": ["r²SCAN single point with electric field gradients, 2 runs (32 atoms, spin-polarised): 12 min (80 k-points) and 20 min (144 k-points) on 16 vCPUs (AMD EPYC).", "r²SCAN single point (32 atoms, 140 k-points, spin-polarised): 18 min on 16 vCPUs (AMD EPYC).", "Together these used 13 vCPU-hours."]}}